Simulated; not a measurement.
{"formula": "HoNbO4", "space_group": "C2/c", "property": "electronic permittivity and Born charges", "method": {"name": "HSE06 perturbation theory, with the ions held, on the structure from r²SCAN", "program": "our DFT code", "known_error": "In our tests of HSE06 on 19 crystals without moments, the electronic permittivity was typically 2% from the measured one, and at worst 35% too low, but no tested crystal had 4f in the core."}, "notes": ["The indices and the reflectance, at normal incidence, hold well below the gap and above the vibrations, and the polarisability is by Clausius and Mossotti's relation. A single permittivity is a mean over directions, and the single index and the reflectance follow from the mean electronic permittivity. The principal indices are listed lowest first, and the birefringence is their spread.", "Tensors have x along a and y in the plane of a and b, and a Born tensor is that of the atom at its site's listed position, with a row for each direction of the field. An element's sites are numbered in the structure's order.", "The structure's stability wasn't tested in HSE06.", "The remaining notes are on the crystal's structure and ground state.", "Ho is calculated as trivalent, with its 4f electrons held in the core, so their moment and levels are left out. Its PAW file is pslibrary's, regenerated with an added f projector that was set by agreement with VASP.", "The gap in r²SCAN is usually too narrow, but the 4f levels that are left out, above all Pr's and Tb's, can really lie inside a wide gap, and make the real one narrower still."], "values": {"electronic_permittivity": 4.28, "refractive_index": 2.07, "principal_refractive_indices": [2.029, 2.043, 2.133], "birefringence": 0.104, "reflectance_below_the_gap": 0.121, "electronic_polarisability_Å3_per_formula_unit": 9.07, "electronic_permittivity_tensor": [[4.4, 0, -0.18], [0, 4.12, 0], [-0.18, 0, 4.33]], "born_charges_e": [{"site": "Ho", "mean": 4.24, "tensor": [[4.47, 0, -0.1], [0, 3.91, 0], [0.37, 0, 4.36]]}, {"site": "Nb", "mean": 5.53, "tensor": [[5.72, 0, -0.51], [0, 5.33, 0], [-1.02, 0, 5.54]]}, {"site": "O1", "mean": -2.44, "tensor": [[-3.3, 0.98, 0.34], [0.96, -2.47, -0.5], [0.39, -0.39, -1.53]]}, {"site": "O2", "mean": -2.45, "tensor": [[-1.79, 0.1, -0.03], [-0.03, -2.15, -0.67], [-0.06, -0.69, -3.41]]}]}, "structure": {"cell": {"a": 7.057, "b": 10.915, "c": 5.078, "beta": 131.96}, "sites": [["Ho", "4e", 0, 0.1283, 0.25], ["Nb", "4e", 0, 0.6088, 0.25], ["O", "8f", 0.162, 0.2888, 0.662], ["O", "8f", 0.2484, 0.4677, 0.2034]], "relaxed_in": "r²SCAN", "starting_structure": "a calculated one from the Materials Project"}, "ground_state": {"method": "r²SCAN", "program": "our DFT code", "energy_above_hull_meV_per_atom": 0, "magnetic_order_without_4f_moments": "none"}, "notes_on_the_results": {"notes": ["The field's first k-mesh was too coarse, so HSE06's response is from a finer one."]}, "run_times": {"this_property": ["Our DFT code, HSE06 single point (12 atoms, 16 k-points): 20 s on 16 vCPUs (Intel Xeon).", "Our DFT code, HSE06 DFPT permittivity and Born charges with their ground state, 2 runs (12 atoms): 2.9 min (16 k-points) and 7.1 min (75 k-points) on 16 vCPUs (Intel Xeon).", "Together these used 2.8 vCPU-hours."]}}